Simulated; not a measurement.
{"film": "borosilicate glass with four B to 15 Si", "gas": "H₂O", "method": "Plane-wave PAW DFT in VASP 6.6.1, at Γ, in fixed periodic cells with one neutral molecule or atom of the gas. The learned potential PET-MAD-S 1.6, with D3, proposed the sites and paths, and chose the optimiser's steps. Any structure here was then relaxed on r²SCAN+rVV10's own forces, with a cutoff of 400 eV and VASP's standard PAW datasets for most non-metals. Those settings also gave the vibrations, and leave multiple bonds such as N₂'s about 1% too long. Energies are single points at those structures, with more accurate datasets and a cutoff of 600 eV, in r²SCAN+rVV10, rev-vdW-DF2, PBE0-D3(BJ) and r²SCAN. The last lacks long-range dispersion, and any of them may prefer another site or path than the first's. Spin is assumed to be absent. Energies have no zero-point or thermal term, unless they say so.", "cells": "The film is modelled by 5 periodic cells, with no surface, which were chosen from 12 for a low energy and a wide gap. Each was built from chosen groups, with no dangling bond, by Wooten, Winer and Weaire's bond switching on our own rough springs, at a chosen 2.12 g/cm³, so its chemistry is assumed, and a deposited film has more defects. The learned potential PET-MAD-S 1.6 then relaxed each, with or without a brief anneal, and kept whichever of 40 or more local disturbances lowered it, and r²SCAN+rVV10 relaxed it to zero stress. This case tried 5 of them, with their atoms relaxed again in VASP.", "check_against_measurements": "This case has no verdict of its own. r²SCAN+rVV10's medians, with zero-point energy, were compared with measurements by marks that were set beforehand. Plain, melt-quenched amorphous SiO₂ passes, against silica glass. For He, Ne, H₂, O₂, Ar and N₂ the barriers to diffusion are off by 0.11 eV (14%) on average, and the permeabilities, at 200 to 1,000 °C, by a factor of 5. With Kr too, the permeabilities' activation energies are off by 0.16 eV (19%). Ar's barriers are too high, and O₂'s and N₂'s too low. SiO₂ of ordinary density that was built by bond switching is too open: its permeabilities are about 30 times too high, and their activation energies just miss their mark of 25%. A looser set of four barriers to diffusion, whose real films may differ from these cells, is off by 44%, and misses its mark of 35%. He's in amorphous ZrSiO₄ is within 1%, and water's is too low by under 10% in SiO₂ and by about a quarter in porous SiCOH, but H₂'s in hydrogenated carbon is six times too high. Against membranes that probably have pores or defects, with no mark, the activation energies of He and H₂ in SiC:H are six to eight times too high, and in the most methylated SiCOH, He's is about 20% too high and CO₂'s a third of the measured one. So a deposited film may pass a gas far more easily than these cells do.", "known_errors": "These are of the barrier to permeation in r²SCAN+rVV10, with percentages of the values' mean size. A case's cells scatter by 0.42 eV (37%) on average, as a standard deviation, so a median of five is itself rough. In cells of 22 films, nearly all of light elements, eight k-points or single points in a second code (our DFT code) each moved it by under 0.01 eV (under 1%) on average. Relaxing at the final settings moved it by 0.02 eV (1%), mostly through one cell that fell by a fifth. In the learned potential, eight copies of the cell with one molecule lowered it by 0.04 eV (3%) on average, and by up to 0.12 eV, in the 20 that converged. A harder search from another seed gave the same value, to 0.03 eV, in 24 of 28 cells, a lower one in two, a higher one in one, and no path in one. ", "film_alone": {"atoms_in_a_cell": {"Si": 30, "B": 8, "O": 72}, "density_g_per_cm3": 2.19, "median_gap_at_Γ_eV": {"r²SCAN+rVV10": 6.21, "rev-vdW-DF2": 5.44, "PBE0-D3(BJ)": 8.28, "r²SCAN": 6.35}}, "definitions": "A cell's path is the lowest that was found on which the gas can go on without end, in any one direction, through the periodic film. A window is a narrow place between two voids, and a top is a maximum of the energy along a path. The barrier to permeation is the highest top's energy minus the free gas's, and is negative where the whole path lies below that. The barrier to diffusion is that top's energy minus the cell's lowest site's, for a gas that has come to equilibrium among the sites. The gas has to stay whole, with no new covalent bond, though it may bind to a metal's ion, and H₂O, NH₃, HF and H₂ to any cation. Nothing here includes pinholes, cracks, grain boundaries, pores wider than a cell or transport after a reaction, any of which can carry far more in a real film. The potential searched the windows, dropping any hop in which the gas reacts, and it alone shows that a path joins up. DFT converged those of its tops that could be the highest, and their rivals, and then relaxed to both sides of the highest. A ring is a loop of the film's bonds at that top. The gas is followed in straight lines from the top to the minima on both sides, and may cross the smallest ring well before or after the top, which counts only if that ring is still whole. A larger ring is also named if one was found around the gas at the top. A top's lowest vibration is taken for the one along the path, and is left out. The gas's vibrations are harmonic, with the film held. One whose force constant is negative or under 0.05 eV/Å² is listed as soft, and is raised to that wherever it's used. The film's strain energy is that of its atoms as they stand, with the gas taken away, minus the relaxed film's. Two of the film's atoms count as bonded up to 0.33 Å beyond their covalent radii's sum, but not a metal to a metal, Si or Ge, nor two cations that only share an edge. A bond is listed as broken or made only if their distance also changes by more than 0.5 Å.", "cells_with_a_value": 5, "doubts": ["Some of these results are doubtful; see the notes after them."], "median_barrier_to_permeation_eV": {"r²SCAN+rVV10": 0.12, "rev-vdW-DF2": 0.29, "PBE0-D3(BJ)": 0.25, "r²SCAN": 0.32}, "methods_with_dispersion_agree_on_that": {"on_the_sign": true, "spread_eV": 0.17, "as_a_percent_of_r²SCAN+rVV10's": 142}, "median_barrier_to_diffusion_eV": {"r²SCAN+rVV10": 0.95, "rev-vdW-DF2": 0.96, "PBE0-D3(BJ)": 0.97, "r²SCAN": 0.95}, "r²SCAN+rVV10's_medians_with_the_gas's_zero-point_energy_eV": {"permeation": 0.25, "diffusion": 0.88}, "rough_permeability": {"about": "By transition-state theory at each cell's highest top alone: (kT/h) × (q_top/q_gas) × exp(−E/kT) × L²/(3V) ÷ RT. E is the barrier to permeation with no zero-point energy, L the path's repeat and V the cell's volume. q_top is the partition function of the gas's vibrations there, less the lowest, and q_gas the free ideal gas's in a unit volume, both from the bottoms of their wells. Every method takes r²SCAN+rVV10's vibrations. For a dilute gas, the flux through a film is this times the difference in pressure, divided by the thickness. It leaves out other paths and tops, tunnelling, the film's own motion and any change in the film on heating. It's therefore uncertain by a power of ten at best, and by many where the barrier is high, the film is cold or the cells differ. At 25 °C the median cell's lowest site would be half full at about 1e5 Pa, above which the gas isn't dilute and this may not hold.", "median_log10_of_mol_per_m_s_Pa": {"25 °C": {"r²SCAN+rVV10": -19.7, "rev-vdW-DF2": -21.7, "PBE0-D3(BJ)": -20.9, "r²SCAN": -23.1}, "200 °C": {"r²SCAN+rVV10": -18.4, "rev-vdW-DF2": -19.6, "PBE0-D3(BJ)": -19.1, "r²SCAN": -20.5}, "400 °C": {"r²SCAN+rVV10": -17.7, "rev-vdW-DF2": -18.5, "PBE0-D3(BJ)": -18.2, "r²SCAN": -19.2}, "900 °C": {"r²SCAN+rVV10": -16.8, "rev-vdW-DF2": -17.3, "PBE0-D3(BJ)": -17.1, "r²SCAN": -17.7}}, "r²SCAN+rVV10's_in_each_cell": {"25 °C": [-12.8, -19.7, -23.4, -17.9, -23.9], "200 °C": [-13.5, -18.4, -20.7, -16.8, -20.7], "400 °C": [-13.7, -17.7, -19.2, -16.2, -19.1], "900 °C": [-13.8, -16.8, -17.6, -15.4, -17.2]}}, "by_cell": {"cell 1": {"search": "The potential tried 72 windows and relaxed 59 hops among 58 sites, in 38,829 force calls. The path repeats after 16.8 Å. DFT was run at 4 of its 10 tops, and at 5 of rival paths.", "highest_top": {"energy_above_the_free_gas_eV": {"r²SCAN+rVV10": -0.18, "rev-vdW-DF2": -0.05, "PBE0-D3(BJ)": -0.07, "r²SCAN": 0.0}, "r²SCAN+rVV10": {"it_is": "a converged saddle", "zero-point_energy_above_the_free_gas's_eV": 0.08, "gas's_wavenumbers_per_cm": [100, 230, 280, 360, 470, 1610, 3730, 3840], "gas's_bonds_Å": [0.967, 0.969], "nearest_contacts_Å": "H···O 2.07, H···O 2.21, H···O 2.59, H···B 2.63, H···Si 2.68, H···O 2.86", "gas's_Bader_charge": 0.01, "from_its_centre_to_the_untouched_film's_nearest_atom_Å": 2.24, "film's_largest_move_Å": "O 0.53", "film's_strain_energy_eV": 0.23, "film's_bonds_changed": "none", "gas's_atoms_from_its_centre_Å": "O -0.02 -0.04 -0.05; H -0.42 0.07 0.83; H 0.67 0.63 -0.10", "film's_atoms_within_4_Å_of_that_centre": "O 0.04 -1.69 2.07; O 0.07 0.83 -2.61; B 1.37 -1.59 1.80; O 1.10 2.49 -0.90; O 2.07 -0.46 2.14; Si 0.00 2.33 -2.06; O -2.84 -1.27 -0.98; O -1.44 2.77 -1.47; Si -0.99 -2.88 1.63; Si -0.01 -0.54 -3.43; O 1.06 -1.64 -2.91; O 2.03 -2.64 1.23; O -2.44 -2.19 1.46; O -0.52 -3.63 0.28; O 1.43 2.07 2.74; B -0.40 -3.62 -1.08; O -1.52 -1.11 -3.30; B 2.26 3.07 -0.48; Si -2.38 -2.05 -2.31; Si 2.13 0.70 3.26; Si -3.56 -1.70 0.41"}}, "barrier_to_diffusion_eV": {"r²SCAN+rVV10": 0.4, "rev-vdW-DF2": 0.43, "PBE0-D3(BJ)": 0.43, "r²SCAN": 0.39}, "the_step_across_that_top_in_r²SCAN+rVV10": {"gas's_move_Å": 3.1, "film's_largest_move_Å": 0.4, "smallest_ring_found_that_the_gas_passes_through": "Si₈B₂O₁₀", "top_above_the_minima_on_its_two_sides,_at_the_relaxations'_settings_eV": [0.29, 0.46]}}, "cell 2": {"search": "The potential tried 74 windows and relaxed 85 hops among 68 sites, in 62,306 force calls. The path repeats after 11.6 Å. DFT was run at 4 of its 11 tops, and at 11 of rival paths.", "highest_top": {"energy_above_the_free_gas_eV": {"r²SCAN+rVV10": 0.12, "rev-vdW-DF2": 0.24, "PBE0-D3(BJ)": 0.19, "r²SCAN": 0.32}, "r²SCAN+rVV10": {"it_is": "a structure that was relaxed across the path, where the energy was still rising", "zero-point_energy_above_the_free_gas's_eV": 0.13, "gas's_wavenumbers_per_cm": [320, 340, 500, 690, 850, 1610, 3470, 3660], "gas's_bonds_Å": [0.974, 0.982], "nearest_contacts_Å": "H···O 1.78, O···Si 1.99, H···O 2.13, H···O 2.28, O···O 2.39, O···O 2.55", "gas's_Bader_charge": 0.01, "from_its_centre_to_the_untouched_film's_nearest_atom_Å": 2.09, "film's_largest_move_Å": "O 0.82", "film's_strain_energy_eV": 1.52, "film's_bonds_changed": "none", "gas's_atoms_from_its_centre_Å": "O -0.02 0.05 -0.04; H -0.58 -0.69 0.27; H 0.88 -0.05 0.34", "film's_atoms_within_4_Å_of_that_centre": "Si 0.03 0.59 -1.95; O 1.57 0.04 -1.83; O -1.53 -0.04 -1.89; O 0.03 2.15 -1.47; O 2.51 -0.41 0.97; O -0.44 2.18 1.78; O -1.47 -2.14 1.55; O -2.67 1.16 0.90; Si -1.82 1.50 2.21; O -1.53 0.10 2.96; O 1.61 -2.77 1.36; Si 2.80 -1.97 0.62; O 2.19 1.95 1.95; Si 2.54 -1.15 -2.25; O 2.70 -2.17 -0.98; O -1.53 -3.28 -0.49; O 0.06 0.65 -3.64; Si 3.11 0.64 2.04; Si 0.91 2.84 2.35; Si -1.89 -1.48 2.98; B -1.78 -3.29 0.86; Si -2.86 0.61 -2.58"}}, "barrier_to_diffusion_eV": {"r²SCAN+rVV10": 0.67, "rev-vdW-DF2": 0.69, "PBE0-D3(BJ)": 0.65, "r²SCAN": 0.69}}, "cell 3": {"search": "The potential tried 73 windows and relaxed 60 hops among 70 sites, in 35,121 force calls. The path repeats after 11.7 Å. DFT was run at 2 of its 6 tops, and at 5 of rival paths.", "highest_top": {"energy_above_the_free_gas_eV": {"r²SCAN+rVV10": 0.35, "rev-vdW-DF2": 0.44, "PBE0-D3(BJ)": 0.45, "r²SCAN": 0.55}, "r²SCAN+rVV10": {"it_is": "a converged saddle", "zero-point_energy_above_the_free_gas's_eV": 0.12, "gas's_wavenumbers_per_cm": [270, 390, 500, 540, 710, 1640, 3620, 3670], "gas's_bonds_Å": [0.969, 0.972], "nearest_contacts_Å": "H···O 1.62, H···O 1.68, H···B 2.29, O···Si 2.34, H···O 2.37, H···Si 2.53", "gas's_Bader_charge": -0.03, "from_its_centre_to_the_untouched_film's_nearest_atom_Å": 2.18, "film's_largest_move_Å": "O 0.38", "film's_strain_energy_eV": 0.73, "film's_bonds_changed": "none", "gas's_atoms_from_its_centre_Å": "O -0.01 0.06 0.02; H -0.61 -0.53 -0.46; H 0.79 -0.44 0.22", "film's_atoms_within_4_Å_of_that_centre": "Si 0.48 2.30 -0.47; O 1.93 1.59 -0.19; O -1.89 -1.47 -0.79; O 2.36 -0.50 0.80; O -0.51 2.44 0.81; O -0.28 1.99 -1.86; O -2.64 0.84 0.47; B 2.63 0.83 0.68; Si -3.11 -0.57 -0.16; Si -2.03 2.13 1.25; O 0.07 -2.75 -1.90; Si -1.52 -2.57 -1.92; O 2.10 -3.05 0.80; O 2.19 -1.88 -2.46; Si 3.21 -1.88 0.76; B 1.40 -2.93 -2.10; Si -1.03 1.85 -3.27; O -2.30 0.88 -3.08"}}, "barrier_to_diffusion_eV": {"r²SCAN+rVV10": 0.95, "rev-vdW-DF2": 0.96, "PBE0-D3(BJ)": 0.97, "r²SCAN": 0.97}, "the_step_across_that_top_in_r²SCAN+rVV10": {"gas's_move_Å": 2.9, "film's_largest_move_Å": 0.5, "smallest_ring_found_that_the_gas_passes_through": "Si₆B₂O₈", "top_above_the_minima_on_its_two_sides,_at_the_relaxations'_settings_eV": [0.85, 0.13]}}, "cell 4": {"search": "The potential tried 74 windows and relaxed 81 hops among 67 sites, in 51,186 force calls. The path repeats after 16.3 Å. DFT was run at 6 of its 11 tops, and at 9 of rival paths.", "highest_top": {"energy_above_the_free_gas_eV": {"r²SCAN+rVV10": 0.1, "rev-vdW-DF2": 0.29, "PBE0-D3(BJ)": 0.25, "r²SCAN": 0.31}, "r²SCAN+rVV10": {"it_is": "a converged saddle", "zero-point_energy_above_the_free_gas's_eV": 0.09, "gas's_wavenumbers_per_cm": [130, 250, 310, 420, 610, 1620, 3670, 3780], "gas's_bonds_Å": [0.97, 0.972], "nearest_contacts_Å": "H···O 1.86, O···B 2.48, O···B 2.55, O···O 2.59, H···Si 2.61, H···O 2.66", "gas's_Bader_charge": 0.0, "from_its_centre_to_the_untouched_film's_nearest_atom_Å": 1.55, "film's_largest_move_Å": "O 1.07", "film's_strain_energy_eV": 0.5, "film's_bonds_changed": "none", "gas's_atoms_from_its_centre_Å": "O 0.05 -0.03 0.04; H -0.17 0.91 -0.11; H -0.57 -0.50 -0.54", "film's_atoms_within_4_Å_of_that_centre": "B 2.39 0.62 0.52; B 2.04 -0.82 -1.33; O 2.44 0.39 -0.83; O -2.30 -0.59 -1.21; O -2.38 0.43 1.29; O 2.65 -0.36 1.44; O 2.19 1.90 0.93; O 1.42 -0.91 -2.54; O -0.52 -0.53 3.03; Si -3.06 -0.57 0.23; Si -1.53 0.65 2.66; O 2.39 -2.00 -0.71; O -0.59 1.97 2.47; O -0.40 2.72 -2.25; B -0.37 1.69 -3.14; O -1.43 0.84 -3.22; Si -2.53 -0.24 -2.79; O -3.06 -2.03 0.92"}}, "barrier_to_diffusion_eV": {"r²SCAN+rVV10": 0.95, "rev-vdW-DF2": 1.08, "PBE0-D3(BJ)": 1.01, "r²SCAN": 0.95}, "the_step_across_that_top_in_r²SCAN+rVV10": {"gas's_move_Å": 2.6, "film's_largest_move_Å": 1.0, "smallest_ring_found_that_the_gas_passes_through": "Si₆B₄O₁₀", "top_above_the_minima_on_its_two_sides,_at_the_relaxations'_settings_eV": [0.82, 0.03]}}, "cell 5": {"search": "The potential tried 73 windows and relaxed 106 hops among 76 sites, in 72,422 force calls. The path repeats after 11.5 Å. DFT was run at 4 of its 11 tops, and at 8 of rival paths.", "highest_top": {"energy_above_the_free_gas_eV": {"r²SCAN+rVV10": 0.42, "rev-vdW-DF2": 0.59, "PBE0-D3(BJ)": 0.5, "r²SCAN": 0.62}, "r²SCAN+rVV10": {"it_is": "a converged saddle", "zero-point_energy_above_the_free_gas's_eV": 0.1, "gas's_wavenumbers_per_cm": [220, 270, 310, 400, 500, 1590, 3760, 3870], "gas's_bonds_Å": [0.965, 0.965], "nearest_contacts_Å": "H···O 1.86, H···O 2.17, O···O 2.63, O···O 2.66, H···Si 2.67, H···O 2.79", "gas's_Bader_charge": 0.0, "from_its_centre_to_the_untouched_film's_nearest_atom_Å": 2.21, "film's_largest_move_Å": "O 0.67", "film's_strain_energy_eV": 0.47, "film's_bonds_changed": "none", "gas's_atoms_from_its_centre_Å": "O 0.00 -0.06 -0.01; H 0.71 0.48 0.35; H -0.73 0.54 -0.17", "film's_atoms_within_4_Å_of_that_centre": "O -1.57 -0.62 -1.80; O 0.92 2.25 0.85; O 0.82 -2.15 -1.38; O 1.44 -1.93 1.22; O -0.78 -1.07 2.50; Si -0.66 -1.95 -1.99; O -0.99 1.30 2.50; Si 0.07 -2.33 2.00; Si 1.86 -2.55 -0.21; Si 0.34 2.19 2.36; Si 0.61 3.21 -0.42; B -1.17 0.07 3.10; O 1.37 2.62 -1.71; O -1.01 3.30 -0.58; O -0.81 -3.28 1.07; Si -3.10 -0.23 -2.20; O -1.59 -3.17 -1.46; O 1.44 1.52 3.31; O 3.31 -2.03 -0.62; O -3.87 0.23 -0.85"}}, "barrier_to_diffusion_eV": {"r²SCAN+rVV10": 1.04, "rev-vdW-DF2": 1.1, "PBE0-D3(BJ)": 1.0, "r²SCAN": 1.03}, "the_step_across_that_top_in_r²SCAN+rVV10": {"gas's_move_Å": 3.7, "film's_largest_move_Å": 1.1, "smallest_ring_found_that_the_gas_passes_through": "Si₆B₂O₈", "larger_ring_found_around_the_gas_at_the_top": "Si₈B₂O₁₀", "top_above_the_minima_on_its_two_sides,_at_the_relaxations'_settings_eV": [0.81, 0.28]}}}, "notes_on_the_results": {"doubts": ["The relaxations from the two sides of cell 2's highest top ended in about the same place, so DFT hasn't shown what it joins.", "At cell 2's highest top, no saddle was accepted, and the energy was still rising along the proposed direction, so that value could be too low or too high.", "The search in cell 2 stopped at its limit, so a lower path is more likely to have been missed there.", "The search in cell 4 stopped at its limit, so a lower path is more likely to have been missed there.", "The search in cell 5 stopped at its limit, so a lower path is more likely to have been missed there."]}, "run_times": ["r²SCAN+rVV10 relaxation and vibrations of the free gas, in VASP (3 atoms): 507 s on 16 vCPUs (Intel Xeon).", "single points in r²SCAN+rVV10, then rev-vdW-DF2, then r²SCAN, then PBE0-D3(BJ), in VASP, 16 runs (3 to 113 atoms): 158 to 1,543 s each on 16 vCPUs (AMD EPYC, Intel Xeon).", "r²SCAN+rVV10 relaxation of the film alone, in VASP, 11 runs (110 atoms): 258 to 868 s each on 16 vCPUs (AMD EPYC, Intel Xeon).", "the search for sites and paths with the learned potential PET-MAD-S 1.6, 5 runs (113 atoms): 4,667 to 10,549 s each on 16 vCPUs (AMD EPYC, Intel Xeon).", "r²SCAN+rVV10 relaxation of the gas at a site, in VASP, 18 runs (113 atoms): 172 to 713 s each on 16 vCPUs (AMD EPYC, Intel Xeon).", "r²SCAN+rVV10 search for the saddle at a top, in VASP, 58 runs (113 atoms): 290 to 3,013 s each on 16 vCPUs (AMD EPYC, Intel Xeon).", "r²SCAN+rVV10 relaxations from both sides of the highest top, in VASP, 5 runs (113 atoms): 1,174 to 3,364 s each on 16 vCPUs (AMD EPYC, Intel Xeon).", "single points in r²SCAN+rVV10, in VASP, 10 runs (110 atoms): 258 to 347 s each on 16 vCPUs (AMD EPYC, Intel Xeon).", "r²SCAN+rVV10 vibrations of the gas in the held film, in VASP, 10 runs (113 atoms): 747 to 1,453 s each on 16 vCPUs (AMD EPYC, Intel Xeon)."]}